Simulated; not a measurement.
{"formula": "Ca2GeO4", "space_group": "I4/mmm", "property": "electric field gradients and quadrupole couplings", "method": {"name": "r²SCAN", "program": "dft", "known_error": "In our tests on 74 crystals, 83 quadrupole couplings of various elements lay typically 10% from the measured ones, and within 25% four times in five, though small ones can be far off."}, "notes": ["The gradients are for atoms at rest. Vzz is the tensor's principal value of largest size. A coupling is the size of eQVzz/h, for the isotope's tabulated quadrupole moment Q (Stone, IAEA, INDC(NDS)-0833, 2021). A site's number counts its element's sites in the structure's order.", "The remaining notes are on the crystal's structure and ground state.", "A real form can lie above another if it is made at high pressure or temperature. DFT can also misrank two forms, as r²SCAN puts rutile above anatase, and hcp Co above bcc.", "The gap in r²SCAN is typically 20 to 30% too narrow, by our tests."], "structure": {"cell": {"a": 3.73, "c": 11.706}, "sites": [["Ca", "4e", 0, 0, 0.3543], ["Ge", "2a", 0, 0, 0], ["O", "4c", 0, 0.5, 0], ["O", "4e", 0, 0, 0.1614]], "relaxed_in": "r²SCAN", "starting_structure": "a calculated one from the Materials Project"}, "values": {"sites": {"Ca": {"Vzz_1e21_V_per_m2": -2.61, "asymmetry": 0.0, "isotope": "43Ca", "quadrupole_coupling_size_MHz": 2.58, "highest_NQR_line_MHz": 0.553}, "Ge": {"Vzz_1e21_V_per_m2": -5.16, "asymmetry": 0.0, "isotope": "73Ge", "quadrupole_coupling_size_MHz": 24.5, "highest_NQR_line_MHz": 4.08}, "O1": {"Vzz_1e21_V_per_m2": 10.2, "asymmetry": 0.13, "Vzz_axis": "at right angles to c (towards a neighbouring Ge)", "isotope": "17O", "quadrupole_coupling_size_MHz": 6.32, "highest_NQR_line_MHz": 1.89}, "O2": {"Vzz_1e21_V_per_m2": 5.78, "asymmetry": 0.0, "Vzz_axis": "along c (towards a neighbouring Ge)", "isotope": "17O", "quadrupole_coupling_size_MHz": 3.58, "highest_NQR_line_MHz": 1.07}}}, "ground_state": {"method": "r²SCAN", "program": "dft", "energy_above_hull_meV_per_atom": 99, "magnetic_order": "none"}, "notes_on_the_results": {"notes": ["By Löwdin's projections, O1's p orbital along the axis of Vzz holds 1.53 electrons, and the two across it 1.79 each on average; O2's p orbital along the axis of Vzz holds 1.58 electrons, and the two across it 1.75 each on average. These counts move charge from anions to cations, so they compare only between sites with like neighbours, and to about 0.03 electron. They can explain a change of tens of percent in a gradient, but no smaller one.", "The remaining notes are on the crystal's structure and ground state.", "The crystal lies 99 meV per atom above another structure of this formula, a measured one (COD 2104154) in space group Pnma."]}, "run_times": {"this_property": ["r²SCAN single point with electric field gradients (7 atoms, 512 k-points): 4 s on 4 vCPUs (AMD EPYC).", "r²SCAN single point (7 atoms, 512 k-points): 4 s on 4 vCPUs (AMD EPYC).", "Together these used 32 vCPU-seconds."]}}